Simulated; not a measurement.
{"material": "amorphous Al₂Zr₂O₇ on monolayer WS₂", "family": "amorphous insulators on monolayer channels", "design": {"channel": "WS2", "host": "Al", "guest": "Zr", "share": 0.5, "nitrogen": 0}, "what": "one periodic stack of amorphous Al₂Zr₂O₇ and monolayer WS₂, with two interfaces", "formula": "Al22W12Zr22H8O81S24", "method": "A stack is periodic, with one perfect trigonal prismatic sheet of 12 formula units between the two faces of a film of the insulator. The film was melted and quenched alone by the learned potential PET-MAD, with every mass set to 25 u, and four hydrogens on each face, which extra anions balance (two H₂O in an oxide). Restraints kept it within 21 Å, the anions apart, and each hydrogen on an anion near its face. That potential, with D3's dispersion, laid the sheet on the film and set the stack's height. Then r²SCAN+rVV10 relaxed its atoms for up to about eight steps at Γ, and r²SCAN at one other k-point lined up the sheet and the film's middle by the potentials at their atoms. The insulator's edges are medians over 6 cells of the glass alone, which PET-MAD quenched and r²SCAN relaxed. They are from PBE0 with 1/ε∞ of exact exchange, in one snapshot of PET-MAD's zero-point and 300 K vibrations. The sheet is cut from the 2H crystal, as r²SCAN+rVV10 relaxes that. Its edges are the free sheet's in HSE06, each moved as spin–orbit coupling moves r²SCAN's. The code is our DFT code, but for the crystal, the spin–orbit shifts and the glass's ε∞, which are VASP's.", "check_against_measurements": {"summary": "This method failed its check, against 20 barriers for holes by photoemission on MoS₂ and WS₂ of one or more layers. A change of insulator was 1.31 eV off (root mean square), where 0.5 was allowed and predicting no change gives 1.28. The values were 1.0 eV off, and the worst, one each of TiO₂ and ZnO, 2.5 eV. Three changes of channel on silica were 0.95 eV off, against 0.57. Six conduction edges by internal photoemission were from 0.4 eV too low to 1.4 eV too high. These figures are from before hydrogen was tethered to the anions in the melt. The channel's gap, which the barrier for electrons subtracts, is unchecked, as are the density, the permittivity and the bonds.", "properties": {}}, "caveats": ["The barriers rest on the dipoles of the film's faces, which the potential and the assumed amount of hydrogen set, and the standard errors leave that out. The potential feels no long-range field, and nothing keeps a film unpolarised. So a stack's barriers are for the film's middle, between faces whose own can differ by 2 eV. An insulator that is grown on a sheet may meet it quite differently, and its screening of the sheet's gap isn't included.", "A stack has a gap if r²SCAN gives it over 0.3 eV at its one k-point. The others are averaged in, and the mean is unsound if they are the majority.", "By our own rule, a cell is partly crystallised if its cations' strongest Bragg peak is over half a perfect crystal's. Glassy ones have 0.15 to 0.4 of it, and some lie between.", "The hybrid's gaps of these glasses can miss those of real films by about 2 eV either way. Silica's is 9.9 eV against a measured 8.9 (Afanas'ev and Stesmans, 2000).", "The quick quench leaves defects in some films, such as molecules of water, or silicon with under four anions."], "against_photoemission": "This very pair wasn't compared. In the check's Al₂O₃ on monolayer WS₂, the barrier for holes is 0.32 eV above one group's measured value. In the check's ZrO₂ on monolayer WS₂, the barrier for holes is 0.57 eV below one group's measured value. This design may miss by another amount.", "this_stack": {"electron_barrier_ev": 2.012, "hole_barrier_ev": 2.23, "r2scan_gap_at_one_k_point_ev": 2.416}, "mean_of_all_stacks": {"electron_barrier_ev": 1.801, "hole_barrier_ev": 2.442, "percent_with_a_gap": 100.0}, "partly_crystallised": false, "strongest_bragg_peak_of_the_cations": 0.197, "closest_pair_across_without_hydrogen": {"atoms": "S–O", "angstrom": 2.78}, "hydrogens_on_no_anion": 0, "oxygens_with_two_or_more_hydrogens": 0, "quench_ps": 13.8, "structure_from_learned_potential": {"lattice_angstrom": [[10.97, 0.0, 0.0], [-5.485, 9.5, 0.0], [0.0, 0.0, 24.067]], "sites_fractional": [["W", 0.1494, 0.6664, 0.057], ["S", 0.8163, 0.3329, 0.9917], ["S", 0.8152, 0.3318, 0.122], ["W", 0.3163, 0.9991, 0.0567], ["S", 0.9828, 0.6653, 0.9921], ["S", 0.9828, 0.6667, 0.1224], ["W", 0.1492, 0.1662, 0.0569], ["S", 0.8163, 0.8324, 0.9909], ["S", 0.8125, 0.831, 0.1192], ["W", 0.3164, 0.4988, 0.0568], ["S", 0.9833, 0.1665, 0.9917], ["S", 0.9812, 0.1644, 0.1215], ["W", 0.4822, 0.8325, 0.0563], ["S", 0.1489, 0.4989, 0.9922], ["S", 0.1491, 0.499, 0.1216], ["W", 0.484, 0.3326, 0.0576], ["S", 0.1493, 0.9997, 0.9919], ["S", 0.1489, 0.9997, 0.1211], ["W", 0.6483, 0.6638, 0.0555], ["S", 0.3183, 0.3319, 0.9933], ["S", 0.3159, 0.3326, 0.1222], ["W", 0.8151, 0.9992, 0.0558], ["S", 0.481, 0.6646, 0.9912], ["S", 0.4839, 0.6665, 0.121], ["W", 0.649, 0.1664, 0.0564], ["S", 0.3151, 0.8319, 0.9917], ["S", 0.3167, 0.8333, 0.1215], ["W", 0.8155, 0.4987, 0.0571], ["S", 0.4821, 0.1663, 0.9917], ["S", 0.4827, 0.1649, 0.1219], ["W", 0.9821, 0.8319, 0.0564], ["S", 0.6489, 0.497, 0.9915], ["S", 0.6496, 0.5004, 0.1219], ["W", 0.9814, 0.3317, 0.0569], ["S", 0.6486, 0.9993, 0.9911], ["S", 0.6491, 0.9998, 0.1206], ["Al", 0.4299, 0.3967, 0.2808], ["Zr", 0.6392, 0.6905, 0.73], ["O", 0.5767, 0.2038, 0.4177], ["Zr", 0.9767, 0.755, 0.7266], ["O", 0.9611, 0.5491, 0.7205], ["Al", 0.0297, 0.4003, 0.4174], ["O", 0.069, 0.9522, 0.33], ["O", 0.9622, 0.1672, 0.8392], ["O", 0.4455, 0.3752, 0.5872], ["O", 0.9277, 0.8112, 0.4828], ["Zr", 0.8996, 0.0532, 0.7652], ["O", 0.2484, 0.2953, 0.2836], ["O", 0.8866, 0.9015, 0.5909], ["Al", 0.5044, 0.7378, 0.2596], ["Zr", 0.3652, 0.4095, 0.4361], ["O", 0.2171, 0.7008, 0.342], ["O", 0.7036, 0.3075, 0.7381], ["O", 0.6695, 0.6604, 0.5311], ["O", 0.7705, 0.5916, 0.7596], ["O", 0.1815, 0.545, 0.4427], ["O", 0.6548, 0.8764, 0.2323], ["O", 0.5183, 0.585, 0.2711], ["O", 0.3215, 0.1659, 0.8391], ["O", 0.9969, 0.4353, 0.2566], ["O", 0.7115, 0.3346, 0.3167], ["O", 0.4113, 0.8104, 0.4815], ["O", 0.9552, 0.1377, 0.6861], ["O", 0.9321, 0.6346, 0.2913], ["Zr", 0.2558, 0.9307, 0.3429], ["O", 0.1574, 0.8396, 0.2622], ["O", 0.9171, 0.117, 0.2799], ["O", 0.8333, 0.3534, 0.6225], ["Zr", 0.1097, 0.4266, 0.84], ["O", 0.1534, 0.8924, 0.7731], ["Al", 0.3829, 0.7356, 0.7897], ["O", 0.3778, 0.1294, 0.3342], ["Zr", 0.582, 0.0881, 0.7241], ["Zr", 0.4768, 0.789, 0.6357], ["O", 0.9373, 0.4448, 0.8446], ["Zr", 0.7755, 0.4312, 0.8031], ["O", 0.7313, 0.0967, 0.3582], ["O", 0.3943, 0.5916, 0.5889], ["Al", 0.5467, 0.2643, 0.355], ["O", 0.1293, 0.8745, 0.417], ["O", 0.5868, 0.5106, 0.6775], ["O", 0.4905, 0.3669, 0.4849], ["O", 0.3079, 0.7769, 0.586], ["O", 0.4431, 0.6243, 0.6872], ["O", 0.6757, 0.0863, 0.647], ["Al", 0.992, 0.3657, 0.6012], ["Zr", 0.319, 0.2, 0.5356], ["O", 0.4309, 0.9184, 0.7766], ["O", 0.6237, 0.8815, 0.573], ["Al", 0.8183, 0.9382, 0.2603], ["O", 0.947, 0.9058, 0.2244], ["O", 0.8708, 0.6879, 0.6536], ["O", 0.1098, 0.0794, 0.5122], ["Zr", 0.3546, 0.7024, 0.4039], ["O", 0.1493, 0.8334, 0.6725], ["O", 0.3247, 0.6675, 0.235], ["O", 0.3187, 0.0381, 0.4932], ["O", 0.5655, 0.2576, 0.6496], ["Al", 0.6633, 0.2106, 0.6047], ["O", 0.0421, 0.309, 0.3575], ["Al", 0.8295, 0.5085, 0.3431], ["O", 0.4193, 0.9263, 0.6718], ["Zr", 0.1084, 0.167, 0.3353], ["Al", 0.2849, 0.8748, 0.7266], ["Zr", 0.8809, 0.2799, 0.3082], ["O", 0.2647, 0.6182, 0.8396], ["O", 0.6869, 0.7725, 0.4192], ["O", 0.1264, 0.1445, 0.7548], ["O", 0.9306, 0.0253, 0.3997], ["Zr", 0.6068, 0.7918, 0.4964], ["O", 0.5337, 0.7165, 0.7883], ["Zr", 0.2707, 0.6113, 0.532], ["Zr", 0.6175, 0.6437, 0.3509], ["O", 0.4299, 0.6059, 0.4762], ["O", 0.1112, 0.4166, 0.6579], ["O", 0.2026, 0.3402, 0.8863], ["O", 0.9516, 0.2431, 0.4591], ["O", 0.5277, 0.7919, 0.3324], ["O", 0.9253, 0.4443, 0.3778], ["O", 0.0748, 0.4866, 0.5488], ["Zr", 0.7505, 0.4673, 0.6688], ["O", 0.4251, 0.9245, 0.3894], ["O", 0.8643, 0.8563, 0.7533], ["O", 0.5043, 0.332, 0.2348], ["O", 0.2236, 0.2329, 0.4039], ["O", 0.3687, 0.1086, 0.7253], ["Al", 0.9803, 0.8145, 0.2786], ["Al", 0.1345, 0.2792, 0.7038], ["O", 0.2334, 0.3422, 0.5087], ["Zr", 0.915, 0.8358, 0.4016], ["Al", 0.1236, 0.9207, 0.4902], ["O", 0.5162, 0.4124, 0.3505], ["O", 0.4016, 0.5549, 0.3752], ["O", 0.7826, 0.6146, 0.3809], ["Al", 0.3849, 0.2041, 0.6625], ["O", 0.68, 0.9993, 0.4657], ["O", 0.5907, 0.1637, 0.5399], ["O", 0.7425, 0.5045, 0.5781], ["Al", 0.5914, 0.4771, 0.5424], ["Al", 0.0522, 0.2083, 0.511], ["O", 0.8077, 0.8052, 0.3093], ["O", 0.1169, 0.3928, 0.7577], ["O", 0.7285, 0.0686, 0.7631], ["Al", 0.5608, 0.967, 0.3396], ["Zr", 0.1267, 0.6401, 0.2697], ["O", 0.9564, 0.1977, 0.5729], ["Al", 0.8208, 0.0892, 0.4203], ["Al", 0.11, 0.5242, 0.7137], ["Al", 0.424, 0.4822, 0.6421], ["O", 0.099, 0.8242, 0.5546], ["Zr", 0.8154, 0.0147, 0.6236], ["Al", 0.2331, 0.8844, 0.6072], ["O", 0.6797, 0.8548, 0.6782], ["O", 0.2981, 0.0797, 0.6067], ["O", 0.612, 0.344, 0.85], ["Al", 0.2403, 0.0833, 0.7772], ["Zr", 0.8759, 0.7283, 0.5662], ["O", 0.2982, 0.3114, 0.6731], ["O", 0.2512, 0.6899, 0.733], ["O", 0.4607, 0.9654, 0.2823], ["Zr", 0.5133, 0.0529, 0.4719], ["H", 0.479, 0.037, 0.2553], ["H", 0.0177, 0.9614, 0.1969], ["H", 0.3059, 0.6031, 0.2043], ["H", 0.4421, 0.2482, 0.2147], ["H", 0.2951, 0.4071, 0.8995], ["H", 0.0284, 0.1567, 0.8623], ["H", 0.2821, 0.2182, 0.8563], ["H", 0.5093, 0.28, 0.8491]]}, "structure_after_r2scan": {"lattice_angstrom": [[10.97, 0.0, 0.0], [-5.485, 9.5, 0.0], [0.0, 0.0, 24.067]], "sites_fractional": [["W", 0.1403, 0.6647, 0.0484], ["S", 0.8066, 0.3309, 0.9836], ["S", 0.8063, 0.3303, 0.1142], ["W", 0.3072, 0.9975, 0.0486], ["S", 0.9731, 0.664, 0.9834], ["S", 0.974, 0.6647, 0.1142], ["W", 0.1402, 0.1646, 0.0492], ["S", 0.8065, 0.8304, 0.9829], ["S", 0.8047, 0.8299, 0.1126], ["W", 0.3071, 0.4971, 0.0488], ["S", 0.9744, 0.1648, 0.9836], ["S", 0.9722, 0.1633, 0.1142], ["W", 0.4735, 0.8311, 0.0482], ["S", 0.1397, 0.497, 0.9834], ["S", 0.1401, 0.4979, 0.1138], ["W", 0.475, 0.331, 0.0501], ["S", 0.1403, 0.9982, 0.9836], ["S", 0.1402, 0.9974, 0.1137], ["W", 0.6398, 0.6631, 0.0482], ["S", 0.3098, 0.3301, 0.9855], ["S", 0.3071, 0.3312, 0.1148], ["W", 0.8063, 0.9976, 0.0482], ["S", 0.473, 0.6634, 0.9831], ["S", 0.4741, 0.6646, 0.1135], ["W", 0.6401, 0.1639, 0.0485], ["S", 0.3067, 0.8313, 0.983], ["S", 0.3073, 0.831, 0.1137], ["W", 0.8069, 0.4976, 0.049], ["S", 0.4735, 0.1648, 0.9837], ["S", 0.4738, 0.1627, 0.1144], ["W", 0.973, 0.8306, 0.0484], ["S", 0.6399, 0.4961, 0.9837], ["S", 0.6416, 0.499, 0.1147], ["W", 0.9728, 0.3304, 0.0489], ["S", 0.6399, 0.9979, 0.9828], ["S", 0.64, 0.9976, 0.1135], ["Al", 0.432, 0.3964, 0.2816], ["Zr", 0.6423, 0.6919, 0.7331], ["O", 0.5759, 0.2032, 0.4202], ["Zr", 0.9793, 0.7574, 0.7294], ["O", 0.9637, 0.5522, 0.7222], ["Al", 0.0321, 0.398, 0.4196], ["O", 0.0709, 0.9509, 0.3315], ["O", 0.9685, 0.1719, 0.8427], ["O", 0.4476, 0.3733, 0.5909], ["O", 0.9296, 0.8104, 0.4848], ["Zr", 0.9021, 0.0558, 0.769], ["O", 0.2504, 0.295, 0.2858], ["O", 0.8821, 0.902, 0.5897], ["Al", 0.5067, 0.7384, 0.2611], ["Zr", 0.362, 0.4101, 0.4407], ["O", 0.2219, 0.7016, 0.3455], ["O", 0.7047, 0.3112, 0.7414], ["O", 0.6716, 0.659, 0.5336], ["O", 0.7736, 0.5944, 0.763], ["O", 0.1881, 0.5391, 0.4441], ["O", 0.6571, 0.8749, 0.2329], ["O", 0.5178, 0.5844, 0.2731], ["O", 0.3239, 0.1628, 0.8423], ["O", 0.0013, 0.4357, 0.2595], ["O", 0.7142, 0.3328, 0.3191], ["O", 0.4126, 0.8103, 0.4837], ["O", 0.9575, 0.1373, 0.6889], ["O", 0.9358, 0.6339, 0.2943], ["Zr", 0.2586, 0.9304, 0.3455], ["O", 0.1604, 0.8377, 0.265], ["O", 0.9197, 0.1139, 0.2821], ["O", 0.8356, 0.3559, 0.6252], ["Zr", 0.114, 0.4308, 0.8421], ["O", 0.1566, 0.8939, 0.7756], ["Al", 0.3871, 0.7392, 0.7906], ["O", 0.3794, 0.1289, 0.336], ["Zr", 0.5854, 0.0923, 0.7255], ["Zr", 0.4743, 0.7865, 0.6394], ["O", 0.9393, 0.446, 0.8468], ["Zr", 0.7762, 0.4339, 0.807], ["O", 0.734, 0.0964, 0.3608], ["O", 0.3941, 0.5892, 0.5925], ["Al", 0.5484, 0.2638, 0.357], ["O", 0.132, 0.876, 0.4193], ["O", 0.5891, 0.5112, 0.6806], ["O", 0.4896, 0.3672, 0.4879], ["O", 0.3065, 0.7737, 0.5885], ["O", 0.445, 0.6238, 0.6908], ["O", 0.6799, 0.09, 0.6488], ["Al", 0.9933, 0.3666, 0.6035], ["Zr", 0.3211, 0.199, 0.538], ["O", 0.4356, 0.9217, 0.7771], ["O", 0.6197, 0.8779, 0.5763], ["Al", 0.8201, 0.9356, 0.2614], ["O", 0.9456, 0.8989, 0.2246], ["O", 0.8704, 0.6913, 0.6568], ["O", 0.1123, 0.0803, 0.5144], ["Zr", 0.3604, 0.7032, 0.4065], ["O", 0.1506, 0.836, 0.6748], ["O", 0.3272, 0.6687, 0.2357], ["O", 0.3198, 0.0366, 0.4959], ["O", 0.5683, 0.2572, 0.6528], ["Al", 0.6658, 0.2134, 0.6066], ["O", 0.0432, 0.3055, 0.3598], ["Al", 0.832, 0.507, 0.3456], ["O", 0.4207, 0.9304, 0.6721], ["Zr", 0.1121, 0.1655, 0.3376], ["Al", 0.2879, 0.8793, 0.7281], ["Zr", 0.8837, 0.2781, 0.31], ["O", 0.2668, 0.6231, 0.8402], ["O", 0.6876, 0.7707, 0.4212], ["O", 0.1289, 0.1474, 0.7584], ["O", 0.9323, 0.0239, 0.402], ["Zr", 0.6109, 0.7925, 0.4999], ["O", 0.5391, 0.7215, 0.7913], ["Zr", 0.2726, 0.6097, 0.5348], ["Zr", 0.6201, 0.6416, 0.3529], ["O", 0.4341, 0.6077, 0.4802], ["O", 0.1121, 0.4174, 0.6601], ["O", 0.2254, 0.3482, 0.8784], ["O", 0.9542, 0.2415, 0.4615], ["O", 0.5296, 0.7917, 0.3341], ["O", 0.929, 0.4433, 0.3797], ["O", 0.075, 0.486, 0.5503], ["Zr", 0.7538, 0.469, 0.6719], ["O", 0.4294, 0.9261, 0.3918], ["O", 0.8667, 0.8591, 0.7553], ["O", 0.5019, 0.3305, 0.2337], ["O", 0.2266, 0.233, 0.4065], ["O", 0.3694, 0.1098, 0.7273], ["Al", 0.9826, 0.8128, 0.2802], ["Al", 0.136, 0.2804, 0.7069], ["O", 0.2336, 0.3436, 0.513], ["Zr", 0.9165, 0.8347, 0.4037], ["Al", 0.1244, 0.9205, 0.4927], ["O", 0.5213, 0.4127, 0.3499], ["O", 0.4074, 0.555, 0.379], ["O", 0.7844, 0.6129, 0.3833], ["Al", 0.3877, 0.2066, 0.6645], ["O", 0.6831, 0.9996, 0.4686], ["O", 0.5905, 0.1653, 0.5423], ["O", 0.7438, 0.5049, 0.5814], ["Al", 0.5926, 0.4761, 0.5455], ["Al", 0.0529, 0.2078, 0.5144], ["O", 0.8099, 0.8036, 0.3108], ["O", 0.1182, 0.3958, 0.7597], ["O", 0.7337, 0.0747, 0.7646], ["Al", 0.564, 0.9671, 0.3418], ["Zr", 0.1309, 0.6393, 0.2734], ["O", 0.9563, 0.1978, 0.5758], ["Al", 0.8228, 0.0881, 0.4227], ["Al", 0.1123, 0.5269, 0.7156], ["Al", 0.4258, 0.4824, 0.6455], ["O", 0.1007, 0.8263, 0.5577], ["Zr", 0.8151, 0.0144, 0.6271], ["Al", 0.2373, 0.8863, 0.61], ["O", 0.6785, 0.8557, 0.6811], ["O", 0.3008, 0.081, 0.6092], ["O", 0.612, 0.3449, 0.8538], ["Al", 0.2422, 0.0847, 0.7799], ["Zr", 0.8776, 0.7288, 0.5692], ["O", 0.2992, 0.3117, 0.676], ["O", 0.2561, 0.6936, 0.7332], ["O", 0.4648, 0.9662, 0.2844], ["Zr", 0.5147, 0.0521, 0.4743], ["H", 0.4834, 0.0373, 0.2571], ["H", 0.0134, 0.9526, 0.1961], ["H", 0.3072, 0.6002, 0.2065], ["H", 0.436, 0.2422, 0.2172], ["H", 0.3218, 0.4199, 0.8851], ["H", 0.0423, 0.1642, 0.8615], ["H", 0.2874, 0.2191, 0.8588], ["H", 0.5099, 0.2777, 0.8521]]}, "definitions": "The barrier for holes is the channel's valence edge less the insulator's, and that for electrons is the insulator's conduction edge less the channel's. By our own rule, the glass's valence edge passes over one filled level for every 20 anions, which in oxides usually puts it 0.2 to 0.7 eV under the highest, and with nitrogen can put it further. Its conduction edge passes over up to as many empty levels that are spread over fewer than ten atoms.", "run_times": ["r²SCAN and HSE06 on the channel in our DFT code, 2 runs (3 to 12 atoms): 22 to 28 s each on 16 vCPUs (AMD EPYC, Intel Xeon).", "melt, quench and vibrations of the glass with PET-MAD, 6 runs (110 atoms): 1,083 to 4,447 s each on 4 vCPUs (AMD EPYC, Intel Xeon).", "r²SCAN relaxation of the glass in our DFT code, 6 runs (110 atoms): 102 to 348 s each on 16 vCPUs (AMD EPYC, Intel Xeon).", "levels of the glass in our DFT code, once with HSE06 and twice with dielectric-dependent PBE0, 6 runs (110 atoms): 188 to 1,112 s each on 16 vCPUs (AMD EPYC, Intel Xeon).", "melt and quench of the film with PET-MAD, 16 runs (133 atoms): 1,001 to 3,455 s each on 4 vCPUs (AMD EPYC, Intel Xeon).", "relaxation of the sheet on the film with PET-MAD and D3, 16 runs (169 atoms): 273 to 948 s each on 4 vCPUs (AMD EPYC, Intel Xeon).", "r²SCAN+rVV10 relaxation of the stack in our DFT code, 16 runs (169 atoms): 58 to 124 s each on 16 vCPUs (AMD EPYC)."]}